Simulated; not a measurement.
{"title": "Diffusion of Y through TiSi, by Ti vacancies", "series": ["Guests in TiSi, on the Ti site", "Y in silicides, on a metal's site"], "method": "Plane-wave PAW DFT in our DFT code, in a neutral periodic cell of the ideal crystal, of fixed size, at 0 K, with no zero-point energy or spin–orbit coupling. The learned potential PET-MAD-S 1.6 proposed starting structures, and gives none of the values. r²SCAN relaxed them with quicker settings: a 2×2×2 k-mesh, a smearing of 0.2 eV, coarser grids, larger cores for a host's late metals, and plane waves that fade out around 390 eV. r²SCAN's energies are single points at those structures, on a 6×6×5 mesh (interpolated from a coarser one) with that cutoff at 390 eV and a search for lower electronic and magnetic states, and are extrapolated from a smearing of 0.1 eV to none. PBEsol, RPBE and optB86b-vdW gave single points on the coarse mesh, with spin only where r²SCAN has moments and with those structures stretched to each one's own lattice, and take r²SCAN's correction for the mesh.", "search": "The potential found 19 forms and tried 71 paths between them. r²SCAN then made 15 relaxations, screened the saddles that could matter by single points, and made 11 climbing-image elastic bands, from bent starts. No saddle's vibrations were calculated. The search allows one vacancy, within 5.8 Å of the guest, and at most one host atom on a wrong site, so it leaves out clusters of vacancies. This is diffusion through the perfect lattice, while in a real film grain boundaries are often much faster.", "definitions": "The migration barrier is the highest saddle of the lowest path found on which the guest can travel without end, over the defect's lowest form. The pair has to travel as a whole, so the vacancy must also get round the guest, or leave it and come back. A binding energy is positive where the two attract. The activation energies are the highest saddle over the lone guest on its site, with and without the cost of making the vacancy, and hold at low temperature while few guests are paired. But where a vacancy costs less than the binding energy, most guests on these sites are paired in equilibrium, so the one with equilibrium vacancies counts from the pair, and equals the migration barrier. Clusters aren't allowed for. A guest that prefers another sort of site has to pay that difference too. A removed host atom goes to a reservoir at either of two limits. Each is where the host meets that pure element (hexagonal close-packed Ti; diamond-cubic Si) or, if that comes first, where the other element's vacancies cost nothing. Each method has its own limits, which are named as in r²SCAN. These are outer bounds, which ignore antisites, the host's other compounds and any that the guest would form. A relaxation volume is by how much the defect would swell the crystal at a fixed shape (which the bulk modulus also assumes), and directions are on the conventional cell's three axes.", "known_errors": "Against measurements, the main method's activation energies with equilibrium vacancies, taken at a pure element's chemical potential or midway between the two and not at these records' narrower limits, were 51% off on average (2.25 eV, and at worst 101% too high, for Mo in MoSi₂) for 10 cases in TiC, ZrC, NbC, NiAl, MoSi₂, TiSi₂, CoSi₂ and TiN, and 9 were too high. That misses our mark for the values. The other functionals erred alike. The cell's size and the search's limits explain a part. The rest, which wasn't tested, is probably that real samples are off stoichiometry, and diffuse by clusters of defects or along boundaries. So diffusion in a real film may be many decades faster. The barrier wasn't checked apart from the other terms. In tests, a final mesh 1.6 times as dense moved 9 barriers by 0.01 eV on average (0.4% of their size, and 0.03 eV at most), and 21 vacancies' formation energies by 0.03 eV on average (1.4% of their size, and 0.13 eV at most). Cells of twice the size moved 14 barriers by 0.09 eV on average (3.0% of their size, and 0.39 eV at most), and 12 vacancies' formation energies by 0.07 eV on average (2.3% of their size, and 0.29 eV at most). VASP in our DFT code's place moved 7 barriers by 0.01 eV on average (0.3% of their size, and 0.02 eV at most), and 4 vacancies' formation energies by 0.01 eV on average (0.3% of their size, and 0.02 eV at most). The search can miss a lower path or form. Of 53 routes that a test searched again, twice as hard and with other potentials, 4 ended with a saddle or a resting form over 0.1 eV lower, and 2 with one that much higher, by up to 23% of the barrier. Binding energies are less sure in proportion. The denser mesh moved 7 of them by 0.03 eV on average (9% of their size, and 0.06 eV at most), and the larger cells moved 10 by 0.04 eV (10%, and 0.14 eV at most).", "host": {"name": "TiSi", "structure": "FeB type", "space_group": "Pnma (62)", "r²SCAN lattice constants, Å": [6.507, 3.631, 4.99], "r²SCAN bulk modulus, GPa": 155, "supercell": "96 sites, at least 11.91 Å from their images", "formation energy, eV per atom": {"r²SCAN": -0.81, "PBEsol": -0.85, "RPBE": -0.74, "optB86b-vdW": -0.77}, "r²SCAN mean Bader charges, e": {"Ti": 1.26, "Si": -1.26}, "r²SCAN chemical potentials, in eV from the pure elements'": {"Ti-rich": {"Ti": 0.0, "Si": -1.61}, "Si-rich": {"Ti": -1.61, "Si": 0.0}}}, "values": {"migration barrier, eV": {"r²SCAN": 3.36, "PBEsol": 3.35, "RPBE": 3.13, "optB86b-vdW": 3.24}, "vacancy's formation energy, eV": {"against pure Ti": {"r²SCAN": 3.43, "PBEsol": 3.44, "RPBE": 3.09, "optB86b-vdW": 3.26}, "Ti-rich": {"r²SCAN": 3.43, "PBEsol": 3.44, "RPBE": 3.09, "optB86b-vdW": 3.26}, "Si-rich": {"r²SCAN": 1.82, "PBEsol": 1.74, "RPBE": 1.61, "optB86b-vdW": 1.71}}, "activation energy with equilibrium vacancies, eV": {"Ti-rich": {"r²SCAN": 6.65, "PBEsol": 6.71, "RPBE": 6.12, "optB86b-vdW": 6.42}, "Si-rich": {"r²SCAN": 5.04, "PBEsol": 5.0, "RPBE": 4.64, "optB86b-vdW": 4.87}}, "binding energy of the lowest pair, eV": {"r²SCAN": 0.15, "PBEsol": 0.09, "RPBE": 0.1, "optB86b-vdW": 0.09}, "activation energy at a fixed concentration of vacancies, eV": {"r²SCAN": 3.22, "PBEsol": 3.27, "RPBE": 3.03, "optB86b-vdW": 3.16}, "r²SCAN binding energy of a pair 4.98 Å apart, partly with the quicker settings, eV": -0.02, "the path's highest hop that moves the guest": {"in which": "the guest moves 3.17 Å", "its top over the lowest pair, eV": {"r²SCAN": 2.95, "PBEsol": 2.95, "RPBE": 2.78, "optB86b-vdW": 2.89}}, "directions": "That barrier is for travel along [0 1 0] or any equivalent. A vacancy that goes further than 5.8 Å from the guest wasn't tried, and might open more directions at that barrier.", "migration barrier in all three dimensions (an upper bound), eV": {"r²SCAN": 3.87, "PBEsol": 3.85, "RPBE": 3.58, "optB86b-vdW": 3.72}, "agreement": "r²SCAN, PBEsol, RPBE and optB86b-vdW put the migration barrier from 3.13 to 3.36 eV, a spread of 7% of r²SCAN's value."}, "rates": {"about": "Each is log₁₀ of a rate in s⁻¹, as ν exp(−E/kT) with that functional's energy. ν is 5.4 THz, the frequency in a sine-shaped well of the limiting hop's r²SCAN height, length and mass. That leaves out the entropy and the number of equivalent hops, which can add two or more decades, and an error of 0.1 eV is 0.75 decades at 400 °C.", "one pair's passages over the highest saddle": {"100 °C": {"r²SCAN": -32.7, "PBEsol": -32.6, "RPBE": -29.5, "optB86b-vdW": -31.1}, "400 °C": {"r²SCAN": -12.5, "PBEsol": -12.4, "RPBE": -10.7, "optB86b-vdW": -11.6}, "800 °C": {"r²SCAN": -3.1, "PBEsol": -3.0, "RPBE": -1.9, "optB86b-vdW": -2.5}}}, "the lowest form, in r²SCAN": {"form": "The guest is on a site of Ti, 0.12 Å from its centre. Empty site: Ti (3.1 Å from the guest).", "guest's nearest atoms' distances, Å": {"Si": [2.66, 2.67, 2.69, 2.69, 2.74, 2.82, 2.87], "Ti": [3.22, 3.22, 3.28, 3.28, 3.33]}, "guest's Bader charge, e": 1.43, "guest's Bader volume, Å³": 13.8, "guest's moment, μB": 0.0, "relaxation volume, Å³": 11.6, "atoms around the guest (x y z from it, Å)": "Si -0.87 -0.06 -2.52; Si -1.46 1.83 1.28; Si -1.43 -1.92 1.23; Si 2.00 1.80 0.13; Si 1.97 -1.90 0.13; Si -0.83 -0.05 2.70; Si 2.54 -0.06 -1.33; Ti -2.24 -1.93 -1.27; Ti 1.08 1.76 -2.47; Ti 1.06 -1.87 -2.47; Ti 1.02 1.78 2.56; Ti 1.02 -1.88 2.55; Ti -3.22 -0.08 1.32"}, "the highest saddle, in r²SCAN": {"on a hop in which": "an atom of Ti moves 3.31 Å", "that atom's nearest atoms' distances, Å": {"Si": [2.34, 2.35, 2.85, 2.88], "Ti": [2.77, 2.89]}, "guest's nearest atoms' distances, Å": {"Si": [2.65, 2.68, 2.69, 2.7, 2.72, 2.79, 2.86], "Ti": [3.2, 3.2, 3.21, 3.23, 3.3, 3.32]}, "guest's moment, μB": 0.0, "relaxation volume, Å³": 18.1, "atoms around the guest (x y z from it, Å)": "Si -0.88 -0.02 -2.50; Si -1.51 1.87 1.20; Si -1.48 -1.86 1.25; Si 1.87 1.93 -0.20; Si 2.07 -1.75 0.25; Si -0.81 0.04 2.67; Si 2.50 -0.02 -1.39; Ti -2.30 -1.85 -1.24; Ti 2.30 1.08 1.95; Ti -2.32 1.81 -1.27; Ti 1.01 -1.82 -2.47; Ti 0.99 1.80 -2.57; Ti 0.96 -1.83 2.60"}, "path": {"about": "Energies here are r²SCAN's with the quicker settings, over form A, which is the lowest with the final ones. These hops can be repeated without end, and each round advances the guest by 3.63 Å along [0 1 0] on average.", "forms": {"A": {"energy, eV": 0.0, "form": "The guest is on a site of Ti, 0.12 Å from its centre. Empty site: Ti (3.1 Å from the guest)."}, "B": {"energy, eV": 0.06, "form": "The guest is on a site of Ti, 0.05 Å from its centre. Empty site: Ti (5.0 Å from the guest)."}, "C": {"energy, eV": 0.19, "form": "The guest is on a site of Ti, 0.02 Å from its centre. Empty site: Ti (3.2 Å from the guest)."}, "D": {"energy, eV": 0.16, "form": "The guest is on a site of Ti, 0.02 Å from its centre. Empty site: Ti (3.5 Å from the guest)."}, "E": {"energy, eV": 0.18, "form": "The guest is on a site of Ti, 0.06 Å from its centre. Empty site: Ti (3.2 Å from the guest)."}, "F": {"energy, eV": 0.17, "form": "The guest is on a site of Ti, 0.03 Å from its centre. Empty site: Ti (5.0 Å from the guest)."}}, "hops": [{"from": "B", "to": "C", "in which": "an atom of Ti moves 3.3 Å", "top, eV": 3.15}, {"from": "C", "to": "D", "in which": "an atom of Ti moves 3.31 Å", "top, eV": 3.35}, {"from": "D", "to": "C", "in which": "an atom of Ti moves 3.31 Å", "top, eV": 3.35}, {"from": "C", "to": "E", "in which": "the guest moves 3.17 Å", "top, eV": 2.96}, {"from": "E", "to": "F", "in which": "an atom of Ti moves 3.24 Å", "top, eV": 3.1}, {"from": "F", "to": "E", "in which": "an atom of Ti moves 3.24 Å", "top, eV": 3.1}, {"from": "E", "to": "C", "in which": "the guest moves 3.17 Å", "top, eV": 2.96}, {"from": "C", "to": "B", "in which": "an atom of Ti moves 3.3 Å", "top, eV": 3.15}]}, "run_times": ["r²SCAN relaxation of the perfect supercell, in our DFT code (96 atoms): 67 s on 16 vCPUs (AMD EPYC).", "r²SCAN single points at the full cutoff, on the fine mesh with a search for lower electronic states, and on the coarse mesh, in our DFT code, 11 runs (95 to 96 atoms): 22 to 28 s each on one H100.", "single points in PBEsol, RPBE, optB86b-vdW, in our DFT code, 4 runs (95 to 96 atoms): 10 to 38 s each on one H100.", "relaxations of a reference crystal or molecule in each functional, in our DFT code, 8 runs (2 to 8 atoms): 5 to 53 s each on 8 vCPUs (AMD EPYC, Intel Xeon).", "a search for forms and paths with the learned potential PET-MAD-S 1.6, which only proposes structures (95 atoms): 606 s on 8 vCPUs (AMD EPYC).", "a stretch of the search for the lowest path, which is many r²SCAN relaxations and elastic bands, in our DFT code (95 atoms): 190 s on one H100.", "a search for single sites' forms with the learned potential PET-MAD-S 1.6, which only proposes structures, 2 runs (95 to 96 atoms): 81 to 288 s each on 4 vCPUs (AMD EPYC, Intel Xeon).", "r²SCAN relaxations of one site, in our DFT code, 2 runs (95 to 96 atoms): 58 to 77 s each on 8 vCPUs (AMD EPYC, AMD EPYC 9755)."]}